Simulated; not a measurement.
{"formula": "Mo3Pd2N", "space_group": "P4_132", "property": "surface energy and work function", "of": {"face": "(1 0 0)", "termination": "Mo, with Pd at 0.08 Å beneath it as cut"}, "method": {"name": "r²SCAN on a slab", "program": "dft", "known_error": "In our r²SCAN tests, work functions were 0.2 eV too low on average and up to 0.7 (37 faces of 16 crystals), and five elements' mean surface energies within 21% of measurement; compounds' are untested."}, "notes": ["The surface stress is rough: in our test on one face of a metal, it went from 0.8 to 1.9 N/m with the mesh and the thickness.", "The cut breaks 30.1 Mo–Pd (2.75 to 2.89 Å), 17.2 Mo–Mo (2.86 to 2.89 Å), 8.6 Mo–N (2.14 Å) and 4.3 Pd–Pd (2.57 Å) bonds per nm², for the two new faces together.", "The slab is bare and stoichiometric. A learned potential (PET-OMat) chose its cut and starting positions, from which r²SCAN relaxed it. A reconstruction may have been missed, and no other thickness was tried."], "values": {"surface_energy_J_per_m2": 2.71, "work_function_eV": 4.32, "tensile_surface_stress_averaged_over_directions_N_per_m": 1.7, "outer_atoms_move_out_from_slab_middle_A": {"Mo": -0.27}}, "structure": {"cell": {"a": 6.823}, "sites": [["Mo", "12d", 0.125, 0.2019, 0.4519], ["Pd", "8c", 0.0601, 0.0601, 0.0601], ["N", "4a", 0.375, 0.375, 0.375]], "relaxed_in": "r²SCAN", "starting_structure": "a measured one from the Crystallography Open Database", "slab": {"atoms": 48, "thickness_A": 13.6, "surface_cell": {"a": 6.82, "b": 6.82, "gamma": 90.0}}}, "ground_state": {"method": "r²SCAN", "program": "dft", "energy_above_hull_meV_per_atom": 0, "magnetic_order": "none"}, "notes_on_the_results": {"notes": ["Another cut of this face gives 2.75 J/m²."]}, "run_times": {"this_property": ["The learned potential PET-OMat, first guess at the structure, which DFT may not use (24 atoms): 15 s on 4 vCPUs (Intel Xeon).", "The learned potential PET-OMat, screening and relaxations of candidate slabs, 5 runs: from 65 s (at most 112 atoms, 1 face) to 1.8 min (at most 144 atoms, 3 faces) on 16 vCPUs (AMD EPYC), summing to 8.0 min.", "r²SCAN relaxation in a fixed cell, 2 runs (cell with vacuum): 3.5 min (72 atoms, 24 k-points, 8 steps) and 7.9 min (96 atoms, 16 k-points, 7 steps) on 16 vCPUs (Intel Xeon).", "r²SCAN single point, 3 runs: from 1.8 min (48 atoms, 360 k-points) to 9.6 min (96 atoms, 36 k-points, cell with vacuum) on 16 vCPUs (Intel Xeon), summing to 14 min.", "r²SCAN single point, 5 runs: from 2.8 min (24 atoms, 640 k-points) to 9.8 min (72 atoms, 36 k-points, cell with vacuum) on 4 vCPUs (Intel Xeon), summing to 31 min.", "r²SCAN single point (48 atoms, 64 k-points, cell with vacuum): 2.3 min on 16 vCPUs (Intel Xeon).", "r²SCAN relaxation in a fixed cell, 3 runs (cell with vacuum): from 86 s (72 atoms, 16 k-points, 7 steps) to 2.1 min (72 atoms, 16 k-points, 9 steps) on 16 vCPUs (AMD EPYC), summing to 5.0 min.", "Together these used 13 vCPU-hours.", "These runs were for 5 cuts of its faces together."]}}